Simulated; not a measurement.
{"material": "amorphous C₅₇H₂₅Si₁₈ at 2.700 g/cm³", "family": "covalent amorphous films", "design": {"base": "C", "second": "H", "second_percent": 25, "third": "Si", "third_percent": 18, "fourth": null, "fourth_percent": 0, "packing": 105}, "nominal_atomic_percent": {"C": 57.0, "H": 25.0, "Si": 18.0}, "method": "One cell of this glass, which learned potentials quenched from the melt and DFT then relaxed. One cell's values scatter about the glass's. Springs hindered gas molecules from forming while it was hot, and where there is Si they also hinder any O from bonding to C or H. The density is an input. So fast a quench leaves far more dangling bonds than a real film has, and the composition may really crystallise or unmix. VASP then calculated the cells in r²SCAN+rVV10 at one k-point, without spin. A learned potential proposes how the ions follow a strain or a field, and directions in which it slides are pinned. That can leave one cell's modulus a fifth too high. The moduli are Voigt's averages, an upper bound. Neighbours are counted within 0.4 Å of the sum of their covalent radii but not across four-membered rings, and their means are over the atoms other than hydrogen. The mean bond length averages each kind of bond's median, and leaves out bonds to hydrogen. The formation energy is from the elements' crystals and molecules, with no correction. The electrons' responses are plain r²SCAN's. The spectrum is of independent electrons on a finer mesh, with the empty bands raised by HSE06's shift. The index is at 633 nm, from ε∞ in a finite field, with that spectrum's dispersion.", "check_against_measurements": {"summary": "Against measurements on deposited films, at their measured densities, this method's mean error, and its root-mean-square error in a change, were: Young's modulus 15% high and 31% (9 cases, and 4 with no value); index 31% high and 76% (10 cases, and 7 with no value); dielectric constant κ 4% low and 23% (13 cases, and 1 with no value). Over amorphous materials of all sorts, they were 1% high and 2% for 50 bond lengths, and 1% high and 13% for 53 coordination numbers. The index did no better than predicting no change. No formation energy or thermal conductivity was compared.", "properties": {"Young's modulus": {"bar": "missed, with an error in a change of 31%, against a bar of 22% and 143% for predicting no change", "least_change_taken_as_resolved": "37%"}, "dielectric constant κ": {"bar": "missed, with an error in a change of 23%, against a bar of 15% and 40% for predicting no change", "least_change_taken_as_resolved": "27%"}, "mean bond length": {"bar": "missed, with an error in a change of 2.7% among films, against a bar of 2% and 22% for predicting no change", "least_change_taken_as_resolved": "4%"}, "mean coordination number": {"bar": "missed, with an error in a change of 13% (15% among films), against a bar of 10% and 69% for predicting no change", "least_change_taken_as_resolved": "17%"}}, "failed": {"refractive index": "an error in a change of 76%, against a bar of 3.5% and 18% for predicting no change"}}, "atoms_in_the_cell": {"C": 69, "H": 30, "Si": 22}, "density_g_per_cm3": 2.7, "youngs_modulus_gpa": 285.432, "mean_coordination": 4.0, "mean_bond_length_angstrom": 1.744, "formation_energy_ev_per_atom": 0.356, "pressure_gpa": 11.512, "bulk_modulus_gpa": 185.131, "shear_modulus_gpa": 114.813, "failures": [], "structure_from_the_learned_potential": {"cubic_cell_side_angstrom": 9.684, "positions_angstrom": {"C": [[3.743, 7.455, 8.756], [7.506, 4.254, 9.585], [1.455, 5.225, 3.979], [4.904, 9.155, 3.31], [3.984, 4.485, 5.498], [0.256, 1.939, 4.456], [0.785, 8.593, 3.549], [7.1, 1.058, 4.109], [9.11, 7.467, 7.856], [9.458, 3.706, 7.259], [4.331, 4.046, 9.675], [7.955, 8.442, 8.306], [2.563, 4.19, 5.873], [7.847, 9.501, 4.017], [7.879, 5.511, 3.099], [3.661, 7.317, 0.573], [0.361, 4.943, 7.982], [9.392, 9.113, 0.557], [2.199, 8.28, 5.514], [8.878, 5.946, 8.153], [4.917, 8.631, 5.852], [2.928, 5.364, 2.15], [8.938, 7.695, 1.123], [1.435, 1.719, 3.852], [4.838, 8.108, 4.454], [2.936, 5.702, 3.618], [6.402, 6.765, 5.847], [1.426, 3.153, 9.66], [2.094, 8.307, 2.79], [4.154, 3.583, 3.186], [4.8, 3.221, 5.716], [2.648, 1.017, 4.289], [6.248, 3.252, 5.268], [5.534, 0.854, 3.61], [4.199, 4.896, 4.069], [6.844, 4.824, 3.953], [7.072, 4.521, 5.448], [1.386, 2.105, 8.534], [5.805, 6.954, 4.431], [5.536, 3.302, 2.494], [8.706, 9.608, 8.969], [2.49, 0.158, 5.583], [6.488, 5.453, 6.367], [5.967, 8.993, 0.333], [7.683, 6.909, 0.562], [1.433, 4.398, 5.162], [9.015, 2.961, 3.917], [5.85, 5.293, 7.545], [7.662, 2.395, 3.458], [7.254, 7.306, 4.777], [6.63, 0.594, 0.862], [5.559, 5.668, 3.738], [8.234, 2.922, 0.06], [0.379, 6.707, 1.071], [5.71, 7.763, 6.668], [3.734, 1.176, 1.179], [8.297, 6.741, 3.871], [0.619, 2.436, 7.264], [6.404, 1.136, 7.534], [2.939, 3.83, 2.306], [8.345, 5.603, 9.617], [0.833, 8.016, 4.997], [0.0, 5.362, 0.692], [0.996, 4.644, 9.384], [6.538, 3.381, 3.65], [3.277, 8.847, 8.364], [6.867, 7.821, 9.28], [7.658, 8.683, 5.194], [4.917, 1.209, 7.888]], "H": [[0.685, 9.662, 3.657], [7.443, 0.354, 1.556], [1.91, 5.243, 9.41], [9.182, 2.989, 9.262], [2.372, 7.829, 6.491], [7.781, 2.162, 2.401], [0.781, 2.784, 0.779], [2.208, 8.946, 8.579], [8.476, 3.495, 7.665], [5.688, 4.289, 7.863], [4.719, 2.905, 6.732], [2.52, 3.788, 6.877], [7.108, 4.218, 8.585], [1.401, 2.605, 6.532], [1.627, 0.576, 6.103], [9.51, 0.183, 8.281], [3.103, 6.683, 8.297], [0.33, 7.749, 8.412], [2.413, 1.906, 8.196], [1.137, 5.385, 7.355], [8.482, 2.706, 1.101], [9.334, 0.204, 1.34], [1.088, 1.176, 9.01], [4.302, 5.276, 6.174], [4.586, 2.229, 8.042], [0.784, 9.021, 0.379], [8.118, 5.629, 7.463], [2.068, 3.565, 2.877], [4.27, 4.134, 8.605], [1.47, 2.076, 2.833]], "Si": [[2.077, 6.991, 1.511], [0.16, 6.298, 4.81], [9.131, 4.189, 5.496], [7.125, 1.766, 5.905], [5.96, 4.204, 0.921], [9.369, 1.258, 6.136], [6.496, 6.27, 1.977], [4.209, 5.65, 0.955], [4.396, 0.215, 9.372], [7.495, 1.332, 9.1], [8.776, 8.249, 2.92], [3.112, 7.477, 4.141], [9.296, 8.561, 6.215], [3.851, 0.044, 6.816], [6.905, 9.124, 6.88], [5.136, 8.083, 1.698], [3.079, 2.927, 0.758], [4.192, 2.077, 4.357], [5.434, 1.551, 1.907], [5.479, 6.958, 8.261], [9.517, 4.551, 2.714], [3.191, 0.09, 2.702]]}}, "structure_relaxed_by_dft": {"cubic_cell_side_angstrom": 9.684, "positions_angstrom": {"C": [[3.765, 7.421, 8.803], [7.556, 4.279, 9.605], [1.443, 5.24, 4.016], [4.897, 9.138, 3.306], [3.975, 4.481, 5.517], [0.209, 1.903, 4.415], [0.766, 8.594, 3.559], [7.076, 1.091, 4.07], [9.135, 7.477, 7.838], [9.44, 3.712, 7.264], [4.355, 4.053, 0.036], [7.984, 8.46, 8.288], [2.568, 4.116, 5.86], [7.813, 9.53, 3.962], [7.846, 5.501, 3.072], [3.721, 7.311, 0.635], [0.383, 4.943, 7.969], [9.442, 9.147, 0.525], [2.135, 8.262, 5.56], [8.914, 5.957, 8.144], [4.917, 8.613, 5.86], [2.912, 5.365, 2.198], [8.999, 7.736, 1.069], [1.411, 1.692, 3.846], [4.82, 8.097, 4.472], [2.919, 5.691, 3.658], [6.472, 6.771, 5.876], [1.453, 3.143, 9.631], [2.076, 8.288, 2.827], [4.134, 3.583, 3.196], [4.803, 3.224, 5.732], [2.618, 0.989, 4.312], [6.236, 3.249, 5.259], [5.509, 0.841, 3.63], [4.169, 4.885, 4.09], [6.812, 4.827, 3.952], [7.072, 4.505, 5.443], [1.417, 2.104, 8.489], [5.782, 6.951, 4.418], [5.517, 3.308, 2.503], [8.733, 9.628, 8.941], [2.458, 0.133, 5.614], [6.52, 5.447, 6.374], [5.991, 9.0, 0.325], [7.754, 6.954, 0.522], [1.431, 4.33, 5.16], [8.996, 2.961, 3.888], [5.878, 5.271, 7.552], [7.634, 2.413, 3.427], [7.228, 7.314, 4.753], [6.623, 0.63, 0.842], [5.522, 5.647, 3.839], [8.262, 2.932, 0.046], [0.427, 6.738, 1.027], [5.703, 7.73, 6.681], [3.698, 1.154, 1.215], [8.265, 6.756, 3.825], [0.587, 2.432, 7.255], [6.38, 1.155, 7.547], [2.915, 3.832, 2.332], [8.398, 5.622, 9.609], [0.768, 8.017, 4.995], [0.041, 5.369, 0.695], [1.03, 4.644, 9.367], [6.511, 3.39, 3.657], [3.272, 8.801, 8.389], [6.91, 7.85, 9.261], [7.588, 8.707, 5.129], [4.888, 1.22, 7.92]], "H": [[0.699, 9.665, 3.682], [7.438, 0.43, 1.552], [1.955, 5.229, 9.385], [9.195, 2.977, 9.215], [2.263, 7.806, 6.546], [7.742, 2.214, 2.359], [0.808, 2.775, 0.753], [2.189, 8.875, 8.558], [8.449, 3.535, 7.664], [5.724, 4.263, 7.871], [4.726, 2.923, 6.754], [2.558, 3.644, 6.839], [7.097, 4.264, 8.626], [1.336, 2.606, 6.489], [1.62, 0.574, 6.163], [9.52, 0.214, 8.237], [3.125, 6.628, 8.37], [0.362, 7.758, 8.389], [2.442, 1.956, 8.115], [1.165, 5.349, 7.322], [8.54, 2.693, 1.077], [9.373, 0.244, 1.307], [1.166, 1.153, 8.959], [4.284, 5.284, 6.187], [4.515, 2.23, 8.054], [0.838, 9.073, 0.347], [8.129, 5.64, 7.479], [2.037, 3.565, 2.896], [4.266, 4.22, 8.656], [1.491, 2.082, 2.838]], "Si": [[2.11, 6.981, 1.539], [0.122, 6.292, 4.788], [9.14, 4.216, 5.494], [7.087, 1.76, 5.899], [5.999, 4.183, 0.92], [9.33, 1.276, 6.12], [6.605, 6.288, 1.876], [4.27, 5.65, 1.063], [4.373, 0.194, 9.405], [7.496, 1.35, 9.081], [8.768, 8.261, 2.886], [3.069, 7.462, 4.197], [9.246, 8.575, 6.201], [3.841, 0.033, 6.841], [6.872, 9.14, 6.876], [5.222, 8.094, 1.721], [3.086, 2.922, 0.783], [4.159, 2.07, 4.388], [5.406, 1.545, 1.923], [5.502, 6.933, 8.285], [9.509, 4.514, 2.687], [3.172, 0.065, 2.73]]}}, "run_times": ["melt and quenches on learned NEPs in LAMMPS, and an anneal on PET-MAD-S 1.6, 6 runs (118 to 121 atoms): 6,045 to 7,717 s each on 4 vCPUs (AMD EPYC).", "r²SCAN+rVV10 relaxation in VASP, 6 runs (118 to 121 atoms): 405 to 2,066 s each on 16 vCPUs (AMD EPYC, Intel Xeon).", "r²SCAN response to a field in VASP, 3 runs (119 to 121 atoms): 553 to 1,237 s each on 16 vCPUs (AMD EPYC, Intel Xeon).", "r²SCAN+rVV10 force constants in VASP, 3 runs (119 to 121 atoms): 579 to 764 s each on 16 vCPUs (AMD EPYC).", "r²SCAN+rVV10 elastic constants in VASP, 6 runs (118 to 121 atoms): 605 to 1,019 s each on 16 vCPUs (AMD EPYC, Intel Xeon).", "HSE06 levels in VASP, 4 runs (119 to 121 atoms): 59 to 83 s each on 16 vCPUs (AMD EPYC).", "r²SCAN optical spectrum in VASP, 4 runs (119 to 121 atoms): 177 to 367 s each on 16 vCPUs (AMD EPYC, Intel Xeon).", "r²SCAN response to a field in VASP, with no result: 57 s on 16 vCPUs (AMD EPYC)."]}